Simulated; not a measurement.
{"material": "amorphous SiO₂/largely crystalline HfO₂ with an oxide layer of 50% Ga and 50% V", "family": "dipole layers between amorphous silica and largely crystalline hafnia", "design": {"dopant": "V", "codopant": "Ga", "share": 50}, "added_cations_1e14_per_cm2": {"Ga": 3.63, "V": 3.63}, "method": "Learned potentials made this structure. NEP89 quenched the two films, and PET-MAD relaxed them, and then, with every mass set to 25 u, melted the middle of the stack at 5000 K, held it at 3200 K for 4.5 ps, cooled it to 1400 K in 9 ps and then to 100 K, and relaxed it. r²SCAN at 500 eV (PAW, Γ point, dipole correction) then relaxed it for up to 12 steps, towards 0.12 eV/Å. Atoms tagged 0 stayed where the potentials put them, and those tagged 2 moved as one body. The undoped stacks' and crystalline oxides' values were calculated beforehand in the DFT code, with the same PAW files. A threshold shift is the vacuum step of a blank, which is the same stack with a layer of HfO₂, less this stack's.", "check_against_measurements": "This method missed its check: for six elements, differences between mean shifts were 0.32 V off, where 0.25 was allowed and predicting no change gives 0.44. That supports a large change's direction, and not its size. The other quantities are unchecked. No measured shift was compared for Ga. No measured shift was compared for V.", "limits": "There is no silicon channel, gate metal or fixed charge, and the layer was put at the interface by hand. The potentials have no explicit long-range electrostatics. PET-MAD's energies favour large dipoles more than r²SCAN's do, so it probably exaggerates differences between layers. The slab's free faces can set its gap. The melt's height is fixed by an assumed volume for each oxide, which the added thickness mostly repeats.", "note": "This is one small glass. Its step scatters from glass to glass by 0.6 to 1.2 V, depending on the layer, so only the mean of many is a prediction. A state's shares are as the DFT code divides it among the atoms, and another division would give other shares.", "zero_of_the_shifts": "The blank only adds HfO₂ to HfO₂, which should shift nothing, yet its vacuum step lies 0.26 ± 0.05 V from that of the stack with no layer, for an unknown cause. So the zero of these shifts is unsure by about that much, and those from the blank were mostly more negative than the measured ones. This layer's mean shift is negative from the blank and positive from the stack with no layer, so the calculation doesn't show which way it moves a threshold.", "threshold_shift_of_all_cells_V": {"mean": -0.063, "standard_error": 0.073, "cells": 124, "mean_from_the_stack_with_no_layer": 0.216}, "r2SCAN": {"vacuum_step_hafnia_less_silica_eV": -1.909, "slab_gap_eV": 2.543, "highest_filled_state_shares": {"O": 0.94, "Si": 0.0, "Hf": 0.05, "V": 0.0, "Ga": 0.0}, "lowest_empty_state_shares": {"O": 0.25, "Si": 0.01, "Hf": 0.02, "V": 0.71, "Ga": 0.0}, "threshold_shift_V": 0.051, "largest_force_left_eV_per_angstrom": 0.087, "dopants": {"Ga": {"effective_coordination_number": 3.99, "oxygen_bond_angstrom": 1.875, "share_of_its_oxygens_on_Si": 0.87, "share_of_its_oxygens_on_Hf": 0.27}, "V": {"effective_coordination_number": 3.77, "oxygen_bond_angstrom": 1.712, "share_of_its_oxygens_on_Si": 0.25, "share_of_its_oxygens_on_Hf": 0.56}}, "Si_O_Si_bridges": 39, "oxygens_on_one_Si": 18, "O_O_bonds": 0}, "structure_from_the_learned_potentials": {"cell_angstrom": [10.5, 10.5, 29.0], "elements": "O O Si O Si O O O O O Si Si O O O O O O O Si O O Si O O O O O Si O O O O Si O Si O Si O O Si O O O Si O O O Si O Si Si Si Si Si O O O O O O O O O Si Si Si Si O Si O Si Hf O O O Hf Hf O O O O O O Hf Hf O O O O O O O O O O O O O O O Hf Hf O O Hf Hf O O Hf Hf O O O Hf O O Hf Hf Hf O Hf O O O O O Hf O O Hf Hf O Hf O O O O Hf Hf O O Hf Hf O O O V O Ga O O O O O Ga O V Ga Ga O O O O V O V O", "tags": "000100110111100000111011001101010000010101100100101111111100111110000000112212212121222121111221222222112111122221221122112121122211211112121112111111111111111111111111", "positions_angstrom": [[3.497, 2.172, 6.149], [4.709, 10.22, 8.476], [0.591, 2.062, 8.511], [7.43, 2.569, 9.153], [2.102, 1.363, 6.16], [1.678, 7.81, 5.052], [0.877, 2.29, 10.067], [4.798, 3.922, 13.159], [9.574, 1.588, 8.168], [8.645, 0.616, 10.471], [7.049, 4.056, 9.628], [9.614, 5.12, 11.281], [6.018, 4.027, 10.938], [1.025, 2.388, 5.494], [9.637, 4.157, 6.242], [4.038, 8.484, 5.704], [7.383, 0.137, 8.118], [5.687, 0.768, 6.309], [4.924, 8.218, 10.577], [3.999, 3.528, 14.621], [10.266, 6.179, 10.234], [10.448, 8.305, 8.784], [4.568, 1.015, 9.411], [8.35, 4.617, 10.396], [1.365, 6.654, 7.432], [8.922, 6.267, 7.863], [7.944, 7.585, 9.837], [2.387, 7.861, 9.694], [2.509, 8.99, 5.81], [0.848, 10.125, 10.693], [2.26, 10.498, 5.284], [3.112, 0.936, 10.054], [4.19, 7.248, 8.08], [8.236, 1.189, 8.986], [9.948, 6.637, 5.517], [6.011, 10.142, 7.451], [7.526, 5.428, 5.823], [3.923, 7.277, 9.677], [5.747, 3.474, 6.224], [5.058, 6.627, 15.589], [4.978, 2.168, 6.764], [3.886, 6.839, 13.032], [10.441, 3.822, 11.809], [4.911, 2.234, 8.407], [9.001, 5.64, 6.371], [6.999, 7.12, 12.95], [5.216, 6.1, 6.184], [1.629, 1.094, 7.708], [1.304, 3.015, 11.475], [0.963, 3.523, 7.871], [4.096, 7.448, 14.585], [9.364, 7.108, 9.191], [6.122, 0.787, 12.093], [6.344, 3.613, 12.496], [7.963, 5.993, 13.628], [4.022, 5.811, 10.301], [3.173, 4.776, 15.141], [2.487, 4.029, 11.691], [6.573, 4.87, 8.277], [2.074, 9.091, 7.362], [4.922, 0.946, 13.121], [5.66, 1.046, 10.572], [1.78, 1.583, 12.229], [7.0, 2.118, 12.494], [2.196, 0.345, 11.218], [6.244, 4.941, 6.67], [4.938, 7.596, 6.712], [1.471, 7.997, 8.358], [6.199, 8.6, 6.984], [1.042, 6.544, 5.833], [1.518, 5.007, 5.549], [0.704, 3.779, 6.269], [2.955, 3.647, 19.679], [7.676, 7.789, 20.1], [6.262, 6.507, 22.133], [9.762, 3.984, 21.943], [2.151, 9.376, 16.608], [8.012, 5.392, 22.425], [8.008, 9.271, 23.879], [7.389, 0.358, 20.25], [6.262, 3.982, 21.942], [8.284, 5.354, 20.337], [2.762, 6.506, 22.135], [9.248, 8.709, 11.712], [4.511, 5.392, 22.425], [1.01, 0.144, 22.411], [8.015, 6.832, 23.945], [6.914, 9.36, 17.822], [9.761, 1.263, 22.125], [0.042, 7.992, 13.909], [9.411, 4.839, 17.77], [9.439, 0.924, 17.202], [6.384, 3.984, 19.116], [4.509, 9.272, 23.883], [4.512, 6.831, 23.948], [6.999, 6.143, 17.722], [6.259, 9.235, 21.93], [4.51, 4.018, 23.894], [9.762, 6.509, 22.123], [4.51, 1.576, 23.94], [9.762, 9.238, 21.928], [6.262, 7.981, 23.516], [3.265, 0.487, 14.063], [4.971, 7.493, 19.67], [2.762, 9.232, 21.929], [2.552, 9.77, 19.727], [10.402, 1.172, 18.891], [5.742, 1.459, 18.04], [1.78, 0.216, 18.078], [1.01, 5.392, 22.424], [9.762, 7.98, 23.51], [1.012, 4.018, 23.896], [1.011, 1.575, 23.942], [9.626, 9.707, 19.089], [2.762, 7.981, 23.516], [2.761, 1.259, 22.124], [2.771, 7.548, 15.605], [9.883, 4.172, 19.72], [9.762, 2.725, 23.523], [6.261, 2.724, 23.522], [4.465, 10.248, 20.196], [9.685, 8.056, 20.025], [8.01, 4.018, 23.898], [4.376, 2.445, 20.27], [2.76, 3.982, 21.94], [4.29, 5.241, 20.332], [1.599, 10.121, 14.736], [4.51, 0.143, 22.41], [1.007, 6.831, 23.946], [6.261, 1.259, 22.127], [8.742, 9.596, 17.128], [6.306, 2.224, 19.915], [8.011, 1.576, 23.944], [2.957, 6.773, 19.643], [3.805, 0.337, 16.151], [3.417, 2.68, 17.794], [1.053, 2.898, 19.289], [1.01, 9.27, 23.882], [6.271, 9.244, 19.669], [8.011, 0.146, 22.41], [2.963, 8.362, 18.245], [1.021, 0.309, 20.424], [6.384, 5.891, 19.654], [2.761, 2.725, 23.52], [8.368, 6.145, 15.233], [7.263, 4.525, 13.432], [9.266, 7.449, 17.869], [8.537, 6.105, 17.043], [9.253, 5.907, 12.645], [3.549, 5.937, 16.476], [4.46, 8.977, 14.129], [8.958, 2.469, 19.584], [1.233, 5.297, 20.257], [2.932, 2.364, 14.446], [8.648, 9.471, 15.11], [4.59, 8.729, 12.27], [1.297, 7.995, 20.07], [9.796, 10.235, 11.514], [7.46, 8.142, 11.501], [3.733, 5.271, 11.978], [6.497, 9.681, 12.132], [2.996, 5.452, 18.13], [10.016, 0.204, 13.106], [5.132, 2.928, 15.675], [4.53, 1.81, 16.93], [3.019, 9.85, 12.193], [10.306, 9.382, 14.587], [0.225, 9.006, 16.43]]}, "structure_after_r2SCAN": {"cell_angstrom": [10.5, 10.5, 29.0], "elements": "O O Si O Si O O O O O Si Si O O O O O O O Si O O Si O O O O O Si O O O O Si O Si O Si O O Si O O O Si O O O Si O Si Si Si Si Si O O O O O O O O O Si Si Si Si O Si O Si Hf O O O Hf Hf O O O O O O Hf Hf O O O O O O O O O O O O O O O Hf Hf O O Hf Hf O O Hf Hf O O O Hf O O Hf Hf Hf O Hf O O O O O Hf O O Hf Hf O Hf O O O O Hf Hf O O Hf Hf O O O V O Ga O O O O O Ga O V Ga Ga O O O O V O V O", "tags": "000100110111100000111011001101010000010101100100101111111100111110000000112212212121222121111221222222112111122221221122112121122211211112121112111111111111111111111111", "positions_angstrom": [[3.497, 2.172, 6.149], [4.709, 10.22, 8.476], [0.591, 2.062, 8.511], [7.418, 2.561, 9.13], [2.102, 1.363, 6.16], [1.678, 7.81, 5.052], [0.829, 2.285, 10.072], [4.668, 3.937, 13.098], [9.574, 1.588, 8.168], [8.562, 0.638, 10.48], [7.013, 4.034, 9.615], [9.541, 5.131, 11.276], [5.954, 3.987, 10.892], [1.025, 2.388, 5.494], [9.637, 4.157, 6.242], [4.038, 8.484, 5.704], [7.383, 0.137, 8.118], [5.687, 0.768, 6.309], [4.978, 8.162, 10.58], [3.796, 3.574, 14.518], [10.2, 6.202, 10.249], [10.448, 8.305, 8.784], [4.521, 1.021, 9.395], [8.293, 4.616, 10.393], [1.365, 6.654, 7.432], [8.922, 6.267, 7.863], [7.885, 7.626, 9.723], [2.403, 7.887, 9.691], [2.509, 8.99, 5.81], [0.736, 10.114, 10.65], [2.26, 10.498, 5.284], [3.042, 0.944, 9.992], [4.19, 7.248, 8.08], [8.236, 1.189, 8.986], [9.948, 6.637, 5.517], [6.011, 10.142, 7.451], [7.526, 5.428, 5.823], [3.923, 7.265, 9.667], [5.747, 3.474, 6.224], [4.734, 6.668, 15.585], [4.978, 2.168, 6.764], [3.744, 6.903, 12.97], [10.379, 3.836, 11.808], [4.911, 2.234, 8.407], [9.001, 5.64, 6.371], [6.802, 7.092, 12.76], [5.216, 6.1, 6.184], [1.629, 1.094, 7.708], [1.23, 3.009, 11.48], [0.963, 3.523, 7.871], [3.85, 7.512, 14.537], [9.335, 7.131, 9.174], [5.966, 0.802, 12.123], [6.218, 3.602, 12.46], [7.772, 6.025, 13.498], [3.961, 5.8, 10.293], [2.918, 4.84, 14.899], [2.423, 4.009, 11.676], [6.573, 4.87, 8.277], [2.074, 9.091, 7.362], [4.738, 1.0, 13.11], [5.571, 1.065, 10.587], [1.72, 1.542, 12.196], [6.867, 2.109, 12.534], [2.101, 0.326, 11.122], [6.244, 4.941, 6.67], [4.938, 7.596, 6.712], [1.471, 7.997, 8.358], [6.199, 8.6, 6.984], [1.042, 6.544, 5.833], [1.518, 5.007, 5.549], [0.704, 3.779, 6.269], [2.482, 3.689, 19.466], [7.222, 7.84, 19.885], [5.781, 6.537, 21.921], [9.281, 4.014, 21.731], [1.823, 9.419, 16.45], [7.53, 5.421, 22.213], [7.526, 9.3, 23.667], [6.929, 0.39, 20.056], [5.78, 4.012, 21.729], [7.803, 5.368, 20.133], [2.28, 6.536, 21.923], [9.004, 8.726, 11.671], [4.03, 5.422, 22.213], [0.529, 0.174, 22.199], [7.533, 6.862, 23.733], [6.503, 9.4, 17.587], [9.279, 1.293, 21.913], [-0.111, 7.991, 13.773], [9.019, 4.85, 17.581], [9.017, 0.931, 16.945], [5.888, 4.012, 18.905], [4.028, 9.301, 23.671], [4.03, 6.861, 23.736], [6.619, 6.164, 17.529], [5.777, 9.264, 21.718], [4.028, 4.048, 23.682], [9.28, 6.539, 21.911], [4.028, 1.606, 23.728], [9.28, 9.267, 21.716], [5.781, 8.011, 23.304], [3.026, 0.508, 13.938], [4.534, 7.52, 19.433], [2.28, 9.262, 21.717], [2.092, 9.826, 19.544], [9.962, 1.202, 18.642], [5.281, 1.454, 17.93], [1.379, 0.274, 17.882], [0.529, 5.422, 22.212], [9.28, 8.009, 23.298], [0.531, 4.048, 23.684], [0.529, 1.605, 23.73], [9.176, 9.756, 18.864], [2.28, 8.01, 23.304], [2.279, 1.288, 21.912], [2.449, 7.587, 15.447], [9.428, 4.186, 19.525], [9.28, 2.755, 23.311], [5.78, 2.754, 23.31], [4.01, 10.284, 20.003], [9.229, 8.108, 19.814], [7.528, 4.047, 23.686], [3.892, 2.487, 20.088], [2.278, 4.012, 21.728], [3.81, 5.286, 20.128], [1.34, 10.129, 14.575], [4.028, 0.172, 22.197], [0.525, 6.86, 23.733], [5.779, 1.289, 21.915], [8.335, 9.602, 16.891], [5.826, 2.282, 19.77], [7.529, 1.605, 23.732], [2.487, 6.811, 19.441], [3.485, 0.355, 16.037], [2.99, 2.722, 17.606], [0.598, 2.93, 19.08], [0.528, 9.3, 23.67], [5.822, 9.282, 19.43], [7.53, 0.175, 22.198], [2.533, 8.402, 18.096], [0.54, 0.352, 20.216], [5.925, 5.918, 19.434], [2.28, 2.754, 23.307], [8.094, 6.255, 15.103], [7.117, 4.538, 13.381], [8.874, 7.49, 17.695], [8.163, 6.134, 16.884], [9.126, 5.906, 12.626], [3.142, 5.954, 16.307], [4.257, 9.03, 14.11], [8.519, 2.488, 19.348], [0.762, 5.33, 20.05], [2.75, 2.383, 14.41], [8.355, 9.397, 14.873], [4.501, 8.735, 12.256], [0.826, 8.04, 19.876], [9.67, 10.2, 11.477], [7.195, 8.16, 11.315], [3.619, 5.303, 11.97], [6.327, 9.698, 12.156], [2.51, 5.482, 17.93], [9.845, 0.252, 13.038], [4.882, 3.034, 15.641], [4.144, 1.864, 16.777], [2.937, 9.82, 12.072], [10.048, 9.362, 14.452], [-0.1, 9.03, 16.276]]}, "run_times": ["melt and quench of 2 cells with the learned potential PET-MAD, 64 runs (168 atoms): 2,579 to 6,578 s each on 4 vCPUs (AMD EPYC, Intel Xeon).", "r²SCAN relaxation, 128 runs (168 atoms): 126 to 1,663 s each on 16 vCPUs (AMD EPYC, Intel Xeon).", "HSE06 single point, 4 runs (168 atoms): 616 to 1,709 s each on 16 vCPUs (AMD EPYC, Intel Xeon)."]}